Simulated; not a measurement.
{"formula": "Na6Si3OS8", "space_group": "P2_1/c", "property": "relaxed structure and ground state", "method": {"name": "revPBE+D3", "program": "dft", "in_general": "The crystal is relaxed with density functional theory in a plane-wave PAW code, using revPBE+D3, with spin. That is revPBE, a GGA functional, with the D3(BJ) correction for dispersion forces. DFT starts from a learned potential's guess (PET-MAD or PET-OMat) where that lies near the starting structure, and from the starting structure too where the guess goes far. A few collinear magnetic orders are tried wherever a moment survives, and the relaxation keeps the starting symmetry unless such an order lowers it. All this is at 0 K, for perfectly ordered crystals, without zero-point energy, spin–orbit coupling or a Hubbard U."}, "values": {"volume_Å3_per_atom": 20.55, "density_g_per_cm3": 2.22, "formation_energy_eV_per_atom": -1.275, "band_gap_eV": 3.71, "least_direct_gap_eV": 3.71, "magnetic_order": "none"}, "structure": {"cell": {"a": 6.659, "b": 14.146, "c": 17.065, "beta": 113.01}, "sites": [["Na", "4e", 0.0096, 0.0782, 0.0929], ["Na", "4e", 0.0596, 0.6443, 0.8551], ["Na", "4e", 0.1165, 0.1949, 0.3359], ["Na", "4e", 0.2841, 0.0597, 0.5331], ["Na", "4e", 0.3397, 0.5112, 0.2914], ["Na", "4e", 0.4545, 0.1634, 0.9896], ["Si", "4e", 0.2037, 0.6366, 0.6501], ["Si", "4e", 0.3072, 0.6471, 0.1219], ["Si", "4e", 0.4771, 0.2366, 0.1736], ["O", "4e", 0.1928, 0.7496, 0.126], ["S", "4e", 0.0787, 0.5435, 0.1204], ["S", "4e", 0.0944, 0.1063, 0.8412], ["S", "4e", 0.1909, 0.2484, 0.065], ["S", "4e", 0.2399, 0.6845, 0.3373], ["S", "4e", 0.2963, 0.5503, 0.5705], ["S", "4e", 0.398, 0.1428, 0.2594], ["S", "4e", 0.4208, 0.6393, 0.025], ["S", "4e", 0.4602, 0.6208, 0.7776]], "relaxed_in": "revPBE+D3", "starting_structure": "a measured one from the Crystallography Open Database", "before_relaxation": {"space_group": "P2_1/c", "cell": {"a": 6.801, "b": 14.341, "c": 17.514, "beta": 112.29}, "sites": [["Na", "4e", 0.0116, 0.0765, 0.0881], ["Na", "4e", 0.0699, 0.6512, 0.8616], ["Na", "4e", 0.1075, 0.186, 0.327], ["Na", "4e", 0.2742, 0.0625, 0.5278], ["Na", "4e", 0.3455, 0.5009, 0.2918], ["Na", "4e", 0.4573, 0.1704, 0.9873], ["Si", "4e", 0.1939, 0.6462, 0.6509], ["Si", "4e", 0.3045, 0.6436, 0.1243], ["Si", "4e", 0.4916, 0.2331, 0.1772], ["O", "4e", 0.186, 0.7423, 0.1277], ["S", "4e", 0.0889, 0.539, 0.1229], ["S", "4e", 0.0972, 0.1156, 0.8424], ["S", "4e", 0.2138, 0.2475, 0.0738], ["S", "4e", 0.2456, 0.6774, 0.3407], ["S", "4e", 0.2883, 0.5613, 0.5746], ["S", "4e", 0.4139, 0.1415, 0.2609], ["S", "4e", 0.4199, 0.6358, 0.0308], ["S", "4e", 0.4365, 0.6293, 0.7738]]}}, "measured": ["The calculation began from the structure of COD 7044187 (Wu et al., Dalton Trans., 2017, doi:10.1039/C7DT03125D)."], "notes_on_the_results": {"notes": ["Relaxed Na₆Si₃OS₈: space group P2_1/c, 72 atoms in the primitive cell, 20.55 Å³ per atom, 2.22 g/cm³", "Neighbours: Na1 and Na4 have 6 S at 2.76 to 3.14 Å [NaS₆ octahedron, uneven bonds, angles 67 to 105°]. Na2 has 6 S at 2.77 to 3.43 Å [1 more S at 3.70 Å]. Na3 has 1 O at 2.51 Å and 5 S at 2.75 to 3.17 Å. Na5 has 6 S at 2.69 to 2.91 Å [NaS₆ octahedron, angles 75 to 105°]. Na6 has 5 S at 2.77 to 2.95 Å [distorted NaS₅ square pyramid]. Si1 and Si2 have 1 O at 1.65 to 1.66 Å and 3 S at 2.07 to 2.20 Å [SiOS₃ tetrahedron, angles 104 to 117°]. Si3 has 4 S at 2.08 to 2.19 Å [SiS₄ tetrahedron, angles 104 to 119°]. O has 2 Si at 1.65 and 1.66 Å (153° apart) and 1 Na at 2.51 Å. S1, S2, S4 and S7 have 1 Si at 2.07 to 2.10 Å and 5 Na at 2.69 to 3.17 Å. S3 and S5 have 1 Si at 2.08 to 2.09 Å and 4 Na at 2.76 to 2.95 Å. S6 and S8 have 2 Si at 2.16 to 2.20 Å (104° apart) and 3 Na at 2.77 to 3.43 Å. The shortest Si–Si distance is 3.21 Å, Na–Si 3.24 Å and Na–Na 3.37 Å.", "Formation energy: −1.275 eV per atom, from bcc Na (space group Im-3m), Si (space group Fd-3m), O₂ molecules and orthorhombic S₈ (space group Fddd).", "Magnetism: no moments survive from a start with parallel spins.", "Band gap (revPBE+D3): 3.71 eV, direct, at the zone-boundary point k = (0.5, 0, −1). Here k is in the reciprocal axes of the conventional cell."]}, "run_times": {"this_calculation": ["The learned potential PET-MAD, first guess at the structure, which DFT may not use (72 atoms): 26 s on 4 vCPUs (AMD EPYC).", "revPBE+D3 single point, 2 runs (72 atoms): 24 s (36 k-points) and 56 s (8 k-points, spin-polarised) on 16 vCPUs (AMD EPYC).", "revPBE+D3 relaxation (72 atoms, 8 k-points, 8 steps): 55 s on 16 vCPUs (Intel Xeon).", "revPBE+D3 single point with band energies, 3 runs (72 atoms, 8 k-points): from 48 s (bands at 36 k-points) to 66 s (bands at 28 k-points) on 16 vCPUs, summing to 3.0 min.", "s-dftd3, D3 dispersion energies at several volumes (72 atoms): 1 s on 4 vCPUs (AMD EPYC).", "Together these used 86 vCPU-minutes."]}}